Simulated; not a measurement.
{"formula": "Y3Ni6Ga2", "space_group": "Im-3m", "property": "Bader charges", "method": {"name": "r²SCAN, with Bader's analysis of an all-electron density by linearised augmented plane waves (LAPW), on the structure that was relaxed by PAW", "program": "The DFT code, after a first analysis in the DFT code", "known_error": "LAPW is used since a first analysis by PAW showed a very flat density between the atoms. There a small change of the density can create, remove or multiply the electrons outside the atoms, and the DFT code warns that even a small error or strain can change an atom's charge by over 1 e. We give no figure for LAPW's own error, and these values are for one functional, one volume and one k-mesh, and for its default basis. A larger basis can still change or remove a faint maximum."}, "notes": ["A Bader charge is not an oxidation state: in a salt it's usually smaller, and in an alloy it also counts how the atoms share the space.", "Our own script averages the atoms' charges, and gives any maximum of the density on a bond between two like atoms of a non-metal or metalloid to those atoms.", "Electrons between the atoms, as in an electride, count as an atom's unless the density has a maximum there."], "values": {"mean_charges_e": {"Y": 1.46, "Ni": -0.59, "Ga": -0.37}, "mean_basin_volumes_Å3": {"Y": 16.5, "Ni": 14.5, "Ga": 17.6}, "electrons_outside_the_atoms_per_formula_unit": 0.12}, "structure": {"cell": {"a": 8.85}, "sites": [["Y", "12e", 0.2929, 0, 0], ["Ni", "24h", 0, 0.3349, 0.3349], ["Ga", "8c", 0.25, 0.25, 0.25]], "relaxed_in": "r²SCAN", "starting_structure": "a calculated one from the Materials Project"}, "ground_state": {"method": "r²SCAN", "program": "dft", "energy_above_hull_meV_per_atom": 0, "magnetic_order": "none"}, "notes_on_the_results": {"notes": ["The density has maxima away from the nuclei, whose 0.12 electrons per formula unit belong to no atom.", "The cell's one such maximum is faint: on the way to a nearby nucleus the density falls by only 0.57%. The charges of a formula unit's atoms add up to the electrons outside the atoms, and so depend on it too.", "No other run in this record confirms LAPW's figures."]}, "run_times": {"this_property": ["r²SCAN single point with Bader charges (22 atoms, 7×7×7 k-mesh): 52 s on 4 vCPUs (AMD EPYC).", "r²SCAN all-electron LAPW single point with Bader charges (22 atoms, 7×7×7 k-mesh): 5.0 min on 4 vCPUs (Intel Xeon).", "Together these used 23 vCPU-minutes."]}}